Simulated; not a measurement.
{"fragment": "CH2C(O)O", "formula": "C2H2O2", "face": "Ir(211)", "about": "Part of a network of reactions for the thermal atomic layer deposition of Ir on itself. The slab was cut from the crystal at rev-vdW-DF2's lattice (a = 3.859 Å), and is 8.5 Å thick, with its lowest 50% of atoms held. It has (111) terraces three atoms wide, between (100) steps. In rev-vdW-DF2's tests of this slab with Cl, CO and an adatom, a finer k-mesh than the energies' moved an energy of adsorption by up to 0.008 eV (0.4%), a wider cell (where the site was the same) by 0.009 eV (0.5%), and more held layers by 0.02 eV (1.2%), where the percentages are of those energies' mean size.", "method": "Plane-wave PAW DFT. rev-vdW-DF2 made the structures and vibrations, from starts that learned potentials proposed, and r²SCAN+rVV10, optB88-vdW and RPBE are single points on those structures. optB88-vdW is close kin to rev-vdW-DF2, so their agreement shows little, and RPBE has no dispersion, so it binds large fragments too weakly. A star marks what is adsorbed. Each fragment is alone in its cell on a clean face, where a film that grows is crowded and rough. Energies are electronic, with no zero-point energy unless they say so. The slab is Ir72, with its lowest 36 atoms held, in a cell of 1.09 nm² by 25 Å, with a dipole correction. Its k-mesh is 2×2 shifted for structures and 3×3 shifted for energies, which are extrapolated from a Gaussian smearing of 0.2 eV. Each energy had a search for lower electronic states. rev-vdW-DF2's also tested for a magnet, and the other methods have spin only where it found one. Free molecules and solids were relaxed in rev-vdW-DF2 too, in cells and meshes of their own, and each method has one cutoff for them and the slab. Atoms count as bonded within 1.22 times the sum of their covalent radii plus 0.1 Å, and hollows of different stacking aren't told apart. Wavenumbers are with the slab held still, so by the reduced mass the stretch of a bond to one of its atoms is too low, by up to about half where that atom is much the lighter.", "search": "The learned potential PET-MAD relaxed 112 starts, which were made by docking it at random sites. It then tried 64 changes to the lowest. Another learned potential relaxed 144 more starts. DFT relaxed 5 of the proposed structures.", "known_errors": ["Against 9 binding energies of H, O and small molecules on Ru, Rh and Ir, derived from measurements, the mean absolute error was 0.33 eV (29% of the mean size) in rev-vdW-DF2, 0.49 (43%) in r²SCAN+rVV10, 0.33 (29%) in optB88-vdW and 0.29 (25%) in RPBE. In rev-vdW-DF2, all of them were too strong. RPBE's error is mostly that of NH₃ and two alkanes, which it binds too weakly or not at all. In rev-vdW-DF2, 7 differences between them of over 0.2 eV (0.61 on average) were 25% off, and 100% had the right sign. So rev-vdW-DF2 missed our pass mark (0.2 eV and 25%, with differences under 50% off and 85% right in sign). Trends between faces are barely tested. No measured case had a halogen, a precursor or a large ligand, or was on Mo or a compound.", "A random 75 early fragments were searched again, about three times as hard and from another seed. In rev-vdW-DF2 that found a state over 0.1 eV lower (3% of a mean formation energy) in 6 of them, by at most 0.8 eV. The larger ones among them had had about 50 to 65 starts on PET-MAD, where later ones have 112."], "formation_energy_eV": {"reaction": "2 CH4(g) + 2 H2O(g) → CH2C(O)O* + 5 H2(g)", "rev-vdW-DF2": 1.74, "r²SCAN+rVV10": 1.84, "optB88-vdW": 1.63, "RPBE": 3.16, "range": "1.53 eV, 73% of their mean size (0.21 eV without RPBE)", "signs": "agree"}, "in_rev-vdW-DF2": {"bonded": "C to 1 Ir; O to 1 Ir (×2)", "bonds_to_the_slab_Å": {"C1–Ir(s)": [2.21], "O5–Ir(s)": [2.07], "O6–Ir(s)": [2.07]}, "own_bonds_Å": {"C1–H2": 1.1, "C1–H3": 1.1, "C1–C4": 1.48, "C4–O5": 1.29, "C4–O6": 1.29}, "bader_charge_e": -0.7, "bader_charges_e": {"C1": -0.1, "H2": 0.05, "H3": 0.05, "C4": 1.43, "O5": -1.06, "O6": -1.06}, "work_function_eV": {"clean": 5.53, "with_it": 5.42}, "d_band_centre_of_the_bonded_atoms_when_clean_eV": -2.03, "largest_move_of_a_slab_atom_Å": 0.18, "wavenumbers_cm-1": "144 150 155 281 323 388 489 622 695 733 922 1016 1046 1269 1320 1396 2990 3063", "poses_and_their_eV_above_it_on_the_structures_mesh": [["C to 1 Ir; O to 1 Ir (×2)", 0.0], ["C to 1 Ir; O to 1 Ir (×2)", 0.08], ["C to 1 Ir; O to 1 Ir (×2)", 0.16], ["C to 1 Ir; O to 1 Ir", 0.17], ["C to 1 Ir; O to 1 Ir", 0.21]], "structure_Å": "C1 0.00 0.00 1.50; H2 -0.46 0.87 1.97; H3 0.95 -0.27 1.97; C4 -0.94 -1.15 1.48; O5 -2.21 -0.92 1.46; O6 -0.46 -2.35 1.45; Ir(s) 0.53 0.65 -0.55; Ir(s) -3.36 -1.91 0.05; Ir(s) -1.20 -3.67 0.05"}, "run_times": ["a search for a fragment's poses with the learned potential PET-MAD (78 atoms): 419 s on 16 vCPUs (AMD EPYC).", "relaxations with a learned potential, and not DFT (78 atoms): 22 s on one shared H100.", "rev-vdW-DF2 relaxation of a slab, 6 runs (72 to 78 atoms): 37 to 210 s each on 16 vCPUs (AMD EPYC, Intel Xeon).", "rev-vdW-DF2 single point on a slab, with a search for lower electronic states, 3 runs (72 to 78 atoms): 23 to 1,126 s each on 16 vCPUs (AMD EPYC, Intel Xeon).", "r²SCAN+rVV10 single point on a slab, with a search for lower electronic states, 2 runs (72 to 78 atoms): 120 to 381 s each on 16 vCPUs (AMD EPYC, Intel Xeon).", "optB88-vdW single point on a slab, with a search for lower electronic states, 2 runs (72 to 78 atoms): 48 to 93 s each on 16 vCPUs (AMD EPYC, Intel Xeon).", "RPBE single point on a slab, with a search for lower electronic states, 2 runs (72 to 78 atoms): 37 to 111 s each on 16 vCPUs (AMD EPYC, Intel Xeon).", "rev-vdW-DF2 force constants of an adsorbate by finite differences in the DFT code (78 atoms): 764 s on 16 vCPUs (AMD EPYC)."]}